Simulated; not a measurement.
{"formula": "GdYAg2O4", "space_group": "P-3m1", "property": "magnetic ordering temperature, exchange couplings and magnons", "method": {"name": "r²SCAN fit to collinear orders' energies, with a classical Monte Carlo", "program": "The DFT code and UppASD 6.0.2", "known_error": "Our tests had too few crystals with such spins to give its error."}, "notes": ["These values belong to the calculated collinear order, which may well not be the real one, and another order would have others.", "The couplings are from the energies of collinear orders, with the relaxed crystal held. 14 runs were made, in cells of up to 32 atoms. The k-meshes have 56 to 144 points.", "The model leaves out anisotropy, which can hold a collinear order against a small gain.", "The Curie–Weiss temperature is much rougher than an ordering temperature, and can have the wrong sign where couplings compete.", "A coupling's neighbours are the number of such pairs that an atom of its first site has, on average.", "With the same couplings, quantum spins S would have mean-field and Curie–Weiss temperatures (S + 1)/S times as large as these classical ones.", "The model leaves out the spins' dipolar energy, which matters where they order at a few kelvin.", "The remaining notes are on the crystal's structure and ground state.", "The gap in r²SCAN is typically 20 to 30% too narrow, by our tests.", "r²SCAN can choose the wrong magnetic order, or give one to a crystal that really has none."], "caution": "Some of these results are doubtful; see the notes after them.", "structure": {"cell": {"a": 3.542, "c": 12.411}, "sites": [["Ag", "2d", "1/3", "2/3", 0.2517], ["Gd", "1a", 0, 0, 0], ["Y", "1b", 0, 0, 0.5], ["O", "2d", "1/3", "2/3", 0.0861], ["O", "2d", "1/3", "2/3", 0.4174]], "relaxed_in": "r²SCAN", "starting_structure": "a calculated one from the Open Quantum Materials Database"}, "values": {"neel_temperature_K": null, "mean_field_temperature_K": null, "curie_weiss_temperature_K": -29, "model_keeps_the_order": false, "magnon_bandwidth_meV": null, "mean_spins_with_what_they_induce_μB": {"Gd": 7.0}, "chief_couplings": [{"pair": "Gd–Gd", "distance_Å": 3.54, "neighbours": 6, "spins": "67% opposed", "J_meV": -1.23}, {"pair": "Gd–Gd", "distance_Å": 6.13, "neighbours": 6, "spins": "67% opposed", "J_meV": 0.0}, {"pair": "Gd–Gd", "distance_Å": 7.08, "neighbours": 6, "spins": "parallel", "J_meV": 0.0}, {"pair": "Gd–Gd", "distance_Å": 12.41, "neighbours": 2, "spins": "parallel", "J_meV": 0.0}]}, "ground_state": {"method": "r²SCAN", "program": "dft", "energy_above_hull_meV_per_atom": 4, "magnetic_order": "antiferromagnetic"}, "notes_on_the_results": {"notes": ["They are fitted to E = −Σ J e·e over pairs of unit vectors, so a positive J favours parallel spins. There are 4 couplings, out to 12.4 Å, which take in those of longer bonds. The fit misses the energies by 0.00 meV per spin, where those energies span 4.9 meV per spin.", "All of one atom's couplings add up to: Gd +2.47 meV. In such a sum each counts as positive where it favours this order. In the model, parallel spins lie 4.9 meV per spin above this order, with the structure held.", "Cooled in UppASD, the model ends in a spiral or canted state, 0.60 meV per spin below this order. That gain is 32.5% of the cooled state's energy. In that state the Gd–Gd pairs at 3.54 Å that are parallel in this order have a mean cosine of −0.50, and the Gd–Gd pairs at 3.54 Å that are opposed in this order have a mean cosine of −0.50.", "In a classical Monte Carlo (UppASD) the cooled state orders at 4.3 K, against 14 K in mean field. Since that state isn't the collinear order that was calculated, neither of its temperatures is given as a value. In one direction its order has next to no stiffness, since its layers or chains are hardly coupled or since couplings cancel, and a lone layer or chain of such spins never quite orders. So the Monte Carlo's figure is only an estimate: the temperature at which the order spreads across the finite sample that was simulated, or across one of its layers. Whether and where the real crystal orders would depend on its anisotropy and on quantum fluctuations, which are left out."]}, "run_times": {"this_property": ["r²SCAN single point, 14 runs (spin-polarised): from 18 s (16 atoms, 144 k-points) to 3.0 min (32 atoms, 75 k-points) on 4 vCPUs (Intel Xeon), summing to 29 min.", "UppASD, classical Heisenberg Monte Carlo temperature scan with the model's ground state (2 spins and 20 couplings per cell, supercells of some thousands of spins): 52 s on 16 vCPUs (AMD EPYC).", "Together these used 2.2 vCPU-hours."]}}